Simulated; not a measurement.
{"formula": "AgZn2Ga3", "space_group": "Fddd", "property": "electric field gradients and quadrupole couplings", "method": {"name": "r²SCAN", "program": "dft", "known_error": "In our tests on 74 crystals, 83 quadrupole couplings of various elements lay typically 10% from the measured ones, and within 25% four times in five, though small ones can be far off."}, "notes": ["The gradients are for atoms at rest. Vzz is the tensor's principal value of largest size. A coupling is the size of eQVzz/h, for the isotope's tabulated quadrupole moment Q (Stone, IAEA, INDC(NDS)-0833, 2021). A site's number counts its element's sites in the structure's order.", "The remaining notes are on the crystal's structure and ground state.", "The crystal's relaxation began in space group C2/c with 12 atoms in the primitive cell, and ended within 0.03 Å of the higher symmetry of space group Fddd."], "caution": "Some of these results are doubtful; see the notes after them.", "values": {"sites": {"Ag": {"Vzz_1e21_V_per_m2": -8.03, "asymmetry": 0.24}, "Zn": {"Vzz_1e21_V_per_m2": -4.94, "asymmetry": 0.42, "isotope": "67Zn", "quadrupole_coupling_size_MHz": 14.6, "highest_NQR_line_MHz": 4.24}, "Ga1": {"Vzz_1e21_V_per_m2": -12.1, "asymmetry": 0.23, "Vzz_axis": "along a (towards a neighbouring Ag)", "isotope": "69Ga", "quadrupole_coupling_size_MHz": 49.9, "highest_NQR_line_MHz": 25.2}, "Ga2": {"Vzz_1e21_V_per_m2": -8.36, "asymmetry": 0.22, "Vzz_axis": "along a (towards a neighbouring Zn)", "isotope": "69Ga", "quadrupole_coupling_size_MHz": 34.6, "highest_NQR_line_MHz": 17.4}}}, "structure": {"origin_choice": 2, "cell": {"a": 5.063, "b": 7.666, "c": 20.763}, "sites": [["Ag", "8a", 0.125, 0.125, 0.125], ["Zn", "16g", 0.125, 0.125, 0.2889], ["Ga", "8b", 0.125, 0.125, 0.625], ["Ga", "16g", 0.125, 0.125, 0.4565]], "relaxed_in": "r²SCAN", "starting_structure": "a calculated one from the Alexandria database"}, "ground_state": {"method": "r²SCAN", "program": "dft", "energy_above_hull_meV_per_atom": 99, "magnetic_order": "none"}, "notes_on_the_results": {"notes": ["By Löwdin's projections, Ga1's p orbital along the axis of Vzz holds 1.02 electrons, and the two across it 0.70 each on average; Ga2's p orbital along the axis of Vzz holds 1.07 electrons, and the two across it 0.76 each on average. These counts move charge from anions to cations, so they compare only between sites with like neighbours, and to about 0.03 electron. In our tests such counts followed large changes of a gradient, but not always those of about 10%.", "At Ag and Zn, a coarser mesh of k-points may change the gradient by up to a quarter, or by 0.04 × 10²¹ V/m² where it is small."]}, "run_times": {"this_property": ["r²SCAN single point with electric field gradients, 2 runs (12 atoms): 18 s (484 k-points) and 27 s (1,014 k-points) on 16 vCPUs (AMD EPYC).", "r²SCAN single point (12 atoms, 432 k-points): 21 s on 16 vCPUs (AMD EPYC).", "Together these used 18 vCPU-minutes."]}}